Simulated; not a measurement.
{"formula": "Bi2MnCrO6", "space_group": "P1", "property": "Bader charges", "method": {"name": "r²SCAN+U (U = 1.7 eV on Mn and 1 eV on Cr), with Bader's analysis of the density", "program": "our DFT code", "known_error": "In our tests on over 100 crystals, our DFT code's and VASP's mean charges of an element differed by 0.01 e in the median, and by about 0.3 e at most, in perchlorates, where our DFT code's match a calculation with all the electrons."}, "notes": ["A Bader charge is not an oxidation state: in a salt it's usually smaller, and in an alloy it also counts how the atoms share the space.", "Our own script averages the atoms' charges, and gives any maximum of the density on a bond between two like atoms of a non-metal or metalloid to those atoms.", "The values leave out spin–orbit coupling.", "The remaining notes are on the crystal's structure and ground state.", "In our tests on oxides, the gap in r²SCAN with a U missed measured ones by 0.5 eV on average, and was about as often too wide as too narrow.", "r²SCAN+U can choose the wrong magnetic order, or give one to a crystal that really has none."], "values": {"mean_charges_e": {"Bi": 1.94, "Mn": 1.82, "Cr": 1.87, "O": -1.26}, "mean_basin_volumes_Å3": {"Bi": 17.6, "Mn": 8.0, "Cr": 7.7, "O": 12.1}}, "structure": {"cell": {"a": 5.392, "b": 5.451, "c": 5.637, "alpha": 118.69, "beta": 117.7, "gamma": 90.14}, "sites": [["Bi", "1a", 0, 0, 0], ["Bi", "1a", 0.4858, 0.5043, 0.0018], ["Mn", "1a", 0.7693, 0.3329, 0.5554], ["Cr", "1a", 0.2806, 0.8421, 0.5664], ["O", "1a", 0.0765, 0.1501, 0.5602], ["O", "1a", 0.1155, 0.6424, 0.1063], ["O", "1a", 0.4506, 0.1083, 0.0492], ["O", "1a", 0.5474, 0.6088, 0.6616], ["O", "1a", 0.6112, 0.1161, 0.6637], ["O", "1a", 0.9645, 0.6384, 0.5547]], "relaxed_in": "r²SCAN+U (U = 1.7 eV on Mn and 1 eV on Cr)", "starting_structure": "a calculated one from the Alexandria database"}, "ground_state": {"method": "r²SCAN+U", "program": "our DFT code", "energy_above_hull_meV_per_atom": 41, "magnetic_order": "ferromagnetic"}, "run_times": {"this_property": ["Our DFT code, r²SCAN+U single point with Bader charges (10 atoms, 392 k-points, spin-polarised): 56 s on 16 vCPUs (AMD EPYC)."]}}